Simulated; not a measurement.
{"formula": "NaCaAlSi2O7", "space_group": "P2_1", "property": "orbital make-up of the electronic states", "method": {"name": "r²SCAN, with Löwdin's projections of the states", "program": "our DFT code", "known_error": "In our tests on 61 crystals, our DFT code and VASP agreed within 0.05 eV on a centre and 1 point on a share nine times in ten, but another choice of orbitals often changes a share by 10 to 60% of itself, and typically moves a centre by 0.1 eV, or by 0.3 for an early metal's d and 0.7 for a metal's p."}, "notes": ["Our DFT code projects the states on free atoms' orbitals, made orthogonal by Löwdin's method, and our own script averages over energy, so counts and shares are approximate.", "A shell's centre is the mean energy of the middle 80% of its filled states, over all its element's atoms, and its marks are the means around their 10% and 90% points. Its count includes its share of the bonds, so a formally empty shell has one too.", "What a shell has below the lowest energy that is counted, as in the 2s bands of N, O and F, is left out, so its count can be short.", "Energies are from the valence-band top, and states are counted down to −12 eV. A shell may have gaps between its marks, so its centre is a mean and needn't be a level. Weight in a distant band can pull a mark far out, and the centre too.", "The shares of the highest filled and the lowest empty state are means over any states that are degenerate with them. Those within 0.3 eV can differ, since a flatter band nearby can outweigh that state.", "The empty d shell of Ca is projected on for the shares, and not for the counts.", "The d shell of Ca is wide enough to take in part of the neighbours' states, so its weight in the filled states can be too high.", "The remaining notes are on the crystal's structure and ground state.", "The gap in r²SCAN is typically 20 to 30% too narrow, by our tests."], "caution": "Some of these results are doubtful; see the notes after them.", "values": {"filled_shells": {"Al 3p": {"electrons_per_atom": 0.7, "centre_eV": -3.72, "lower_mark_eV": -5.5, "upper_mark_eV": -2.1}, "Si 3p": {"electrons_per_atom": 0.9, "centre_eV": -3.98, "lower_mark_eV": -6.2, "upper_mark_eV": -1.5}, "O 2p": {"electrons_per_atom": 5.2, "centre_eV": -2.39, "lower_mark_eV": -5.3, "upper_mark_eV": -0.4}}, "shares_within_0.3_eV_of_the_valence_band_top_percent": {"O 2p": 96, "Si 3p": 2, "Ca 3d": 1, "the rest": 2}, "shares_within_0.3_eV_of_the_conduction_band_bottom_percent": {"O 2p": 4, "Ca 3d": 3, "Si 3p": 1, "Al 3p": 1, "the rest": 91}, "shares_of_the_highest_filled_state_percent": {"O 2p": 97, "Si 3p": 1, "Ca 3d": 1, "the rest": 2}, "shares_of_the_lowest_empty_state_percent": {"Ca 3d": 3, "O 2p": 2, "Si 3p": 1, "the rest": 94}}, "structure": {"cell": {"a": 5.047, "b": 7.615, "c": 7.637, "beta": 91.11}, "sites": [["Na", "2a", 0.0113, 0, 0.4289], ["Ca", "2a", 0.0111, 0.3161, 0.0951], ["Al", "2a", 0.4993, 0.1609, 0.7546], ["Si", "2a", 0.4572, 0.8024, 0.6104], ["Si", "2a", 0.4473, 0.518, 0.8944], ["O", "2a", 0.2392, 0.0188, 0.0854], ["O", "2a", 0.2292, 0.3072, 0.3723], ["O", "2a", 0.2929, 0.5847, 0.0715], ["O", "2a", 0.3112, 0.982, 0.6785], ["O", "2a", 0.3105, 0.3286, 0.8505], ["O", "2a", 0.3316, 0.7558, 0.4186], ["O", "2a", 0.3279, 0.6521, 0.7427]], "relaxed_in": "r²SCAN", "starting_structure": "a calculated one from the Materials Project"}, "ground_state": {"method": "r²SCAN", "program": "our DFT code", "energy_above_hull_meV_per_atom": 1, "magnetic_order": "none"}, "notes_on_the_results": {"notes": ["The rest of the states lies in shells that aren't named, such as most elements' outer s, or in no orbital, as between the atoms. At the conduction-band bottom it is so large that the named shells are a poor description. Most metals' empty p shells aren't projected on, so their neighbours' counts and shares take in part of that weight.", "The remaining notes are on the crystal's structure and ground state.", "Learned potentials relaxed some other structures of this formula and put them higher, and DFT didn't calculate them, so one may still be lower."]}, "run_times": {"this_property": ["Our DFT code, r²SCAN single point with density of states, 2 runs (24 atoms, 80 k-points, 704-point k-mesh for the density of states): 47 s to 1.7 min each on 16 vCPUs.", "Of these, the runs added for the analysis of the shells (methods run: r²SCAN) used 13 vCPU-minutes.", "Of these, the runs added for the analysis of the band edges (methods run: r²SCAN) used 28 vCPU-minutes.", "A calculation may also rest on runs that weren't added for it."]}}